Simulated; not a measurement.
{"formula": "HfNiAuAl", "space_group": "P-3m1", "property": "Bader charges", "method": {"name": "r²SCAN, with Bader's analysis of the density", "program": "our DFT code", "known_error": "In our tests on over 100 crystals, our DFT code's and VASP's mean charges of an element differed by 0.01 e in the median, and by about 0.3 e at most, in perchlorates, where our DFT code's match a calculation with all the electrons."}, "notes": ["Sites are numbered by element in the order of the structure's list, and are given only where an element's atoms differ by 0.05 e or more.", "A Bader charge is not an oxidation state: in a salt it's usually smaller, and in an alloy it also counts how the atoms share the space.", "Our own script averages the atoms' charges, and gives any maximum of the density on a bond between two like atoms of a non-metal or metalloid to those atoms.", "Electrons between the atoms, as in an electride, count as an atom's unless the density has a maximum there.", "The values leave out spin–orbit coupling."], "values": {"mean_charges_e": {"Hf": 1.74, "Ni": -1.47, "Au": -1.92, "Al": 1.65}, "charges_of_unlike_sites_e": {"Al1": 1.42, "Al2": 1.87}, "mean_basin_volumes_Å3": {"Hf": 13.9, "Ni": 17.8, "Au": 25.1, "Al": 8.2}}, "structure": {"cell": {"a": 4.239, "c": 8.347}, "sites": [["Hf", "2d", "1/3", "2/3", 0.2259], ["Ni", "2d", "1/3", "2/3", 0.9238], ["Au", "2d", "1/3", "2/3", 0.6015], ["Al", "1a", 0, 0, 0], ["Al", "1b", 0, 0, 0.5]], "relaxed_in": "r²SCAN", "starting_structure": "a calculated one from the Open Quantum Materials Database"}, "ground_state": {"method": "r²SCAN", "program": "our DFT code", "energy_above_hull_meV_per_atom": 34, "magnetic_order": "none"}, "run_times": {"this_property": ["Our DFT code, r²SCAN single point with Bader charges (8 atoms, 882 k-points): 29 s on 4 vCPUs (AMD EPYC)."]}}